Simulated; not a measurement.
{"formula": "HoFe2B2", "space_group": "I4/mmm", "property": "phonon spectrum", "method": {"name": "harmonic phonons by finite displacements in r²SCAN", "program": "Our DFT code for the forces and phonopy 4.13 for the interpolation, with our own scripts for the force constants and sums", "known_error": "In our tests of r²SCAN, 11 of 136 crystals with a measured structure had an imaginary mode, and in 7 crystals whose lowest mode was at 20i to 73i cm⁻¹, VASP's lay within 9 cm⁻¹ of it."}, "notes": ["The force constants are from frozen waves at 13 distinct wavevectors, on a superlattice that is at least 13 Å across. The softest waves were calculated again with more k-points.", "The electrons are smeared by 0.15 eV, which weakens any anomaly that comes from the Fermi surface.", "The zone's boundary is listed only where a wave doubles the cell.", "The k-points can move a metal's low modes far: in our tests a denser mesh raised one by half in one metal, and made a large imaginary one real in another.", "A negative frequency is an imaginary one.", "Wavevectors q are in the reciprocal axes of the conventional cell.", "Our tests of these vibrations against measurement had no crystal with a partly filled 4f shell in the core.", "The remaining notes are on the crystal's structure and ground state.", "Ho is calculated as trivalent, with its 4f electrons held in the core, so their moment and levels are left out. Its PAW file is pslibrary's, regenerated with an added f projector that was set by agreement with VASP.", "r²SCAN puts the magnetic metals Cr, Fe and Co too low in energy beside many of their compounds, so one that has been made can seem unstable, most of all where that element is among its competing phases.", "r²SCAN can give a metal moments that are too large, or that the real one lacks, and can choose the wrong order."], "caution": "Some of these results are doubtful; see the notes after them.", "values": {"has_imaginary_modes": true, "most_imaginary_frequency_cm-1": -51, "most_imaginary_at": "q = (1/2, 0, 0)", "highest_frequency_cm-1": 563, "optical_frequencies_at_gamma_cm-1": [150, 150, 210, 283, 291, 311, 311, 496, 496, 542, 542, 554], "frequencies_at_zone_boundary_cm-1": {"q = (1/2, 0, 1/2)": [-28, 111, 131, 187, 205, 255, 266, 271, 278, 393, 477, 494, 515, 534, 534], "q = (0, 0, 1)": [97, 97, 123, 142, 142, 145, 288, 294, 294, 453, 465, 486, 486, 538, 538], "q = (1/2, 1/2, 0)": [134, 134, 134, 170, 172, 172, 260, 279, 284, 417, 427, 504, 506, 526, 562]}, "dispersion_cm-1": {"(ζ, 0, 0)": {"ζ = 0": [0, 0, 0, 150, 150, 210, 283, 291, 311, 311, 496, 496, 542, 542, 554], "ζ = 1/4*": [88, 92, 113, 142, 188, 211, 278, 296, 301, 312, 490, 496, 525, 537, 551], "ζ = 1/2": [-51, 111, 132, 181, 227, 258, 269, 270, 272, 382, 479, 494, 515, 535, 535], "ζ = 7/12*": [-65, 110, 132, 181, 223, 249, 270, 273, 274, 405, 480, 494, 505, 535, 536], "ζ = 3/4*": [-22, 104, 129, 164, 195, 196, 281, 284, 289, 438, 484, 485, 490, 536, 537], "ζ = 1": [97, 97, 123, 142, 142, 145, 288, 294, 294, 453, 465, 486, 486, 538, 538]}, "(ζ, ζ, 0)": {"ζ = 0": [0, 0, 0, 150, 150, 210, 283, 291, 311, 311, 496, 496, 542, 542, 554], "ζ = 1/8*": [30, 67, 99, 148, 174, 210, 283, 299, 301, 309, 494, 496, 533, 534, 557], "ζ = 1/4": [84, 115, 118, 152, 206, 220, 275, 277, 304, 340, 477, 500, 520, 525, 561], "ζ = 3/8*": [118, 123, 134, 165, 191, 218, 248, 267, 298, 390, 445, 504, 508, 523, 563], "ζ = 1/2": [134, 134, 134, 170, 172, 172, 260, 279, 284, 417, 427, 504, 506, 526, 562]}, "(0, 0, ζ)": {"ζ = 0": [0, 0, 0, 150, 150, 210, 283, 291, 311, 311, 496, 496, 542, 542, 554], "ζ = 1/4*": [34, 34, 35, 149, 149, 204, 284, 309, 309, 313, 495, 495, 541, 541, 548], "ζ = 1/2": [65, 65, 69, 147, 147, 188, 287, 304, 304, 360, 492, 492, 531, 541, 541], "ζ = 3/4*": [88, 88, 100, 144, 144, 165, 288, 298, 298, 412, 488, 488, 500, 539, 539], "ζ = 1": [97, 97, 123, 142, 142, 145, 288, 294, 294, 453, 465, 486, 486, 538, 538]}}, "density_of_states": {"bin_width_cm-1": 40, "percent_of_modes": [1, 3, 7, 10, 9, 6, 11, 11, 1, 3, 3, 5, 13, 15, 0], "percent_imaginary": 0.9}, "mean_frequency_cm-1": null, "zero_point_energy_meV_per_atom": null, "vibrational_entropy_J_per_K_mol_atoms": null, "isochoric_heat_capacity_J_per_K_mol_atoms": null}, "structure": {"cell": {"a": 3.457, "c": 9.667}, "sites": [["Ho", "2a", 0, 0, 0], ["Fe", "4d", 0, 0.5, 0.25], ["B", "4e", 0, 0, 0.3775]], "relaxed_in": "r²SCAN", "starting_structure": "a calculated one from the Materials Project"}, "ground_state": {"method": "r²SCAN", "program": "our DFT code", "energy_above_hull_meV_per_atom": 48, "magnetic_order_without_4f_moments": "ferromagnetic"}, "notes_on_the_results": {"notes": ["There are imaginary modes at 2 of the 13 wavevectors that were calculated. The lowest calculated mode is 51i cm⁻¹ at q = (1/2, 0, 0). It has 35% of its kinetic energy on B, 33% on Ho and 32% on Fe. B moves furthest. So in r²SCAN the crystal would distort at 0 K, but that functional can invent such a mode in a magnetic metal. In our test it gave a stable ferromagnet (hcp Co) a mode of about 250i cm⁻¹ in two codes, where PBEsol has a real one at 266 cm⁻¹. The interpolation between the waves goes down to 65i cm⁻¹, which may be its own error.", "The sums over the modes don't count as values, since they need every mode to be real. With every imaginary mode, which is 0.9% of all, taken as a real one of the same size, the sums over the zone give a mean frequency of 311 cm⁻¹, a zero-point energy of 57.8 meV per atom, and at 298 K an entropy of 22.1 and a heat capacity of 20.2 J/(K·mol of atoms).", "The forces are those of its calculated ferromagnetic order at 0 K.", "The dispersion's lines are in the reciprocal axes of the conventional cell, and run from Γ up to the wave that doubles the primitive cell. A point with * is interpolated, which is least sure for the lowest branches, and can make a real mode imaginary. A mode with * that lies below the lowest calculated one may be the interpolation's own error. Here the interpolation may well make the lowest modes too soft."]}, "run_times": {"this_property": ["Our DFT code, r²SCAN single point (5 atoms, 2,048 k-points, spin-polarised): 37 s on 4 vCPUs (Intel Xeon).", "Our DFT code, r²SCAN single point, 63 runs (spin-polarised): from 17 s (5 atoms, 6,400 k-points) to 11 min (20 atoms, 1,600 k-points) on 16 vCPUs, summing to 3.0 h.", "phonopy, phonon spectrum and thermal properties from given force constants (5 atoms): 2 s on 4 vCPUs (Intel Xeon).", "phonopy, phonon density of states from given force constants (5 atoms): 2 s on 4 vCPUs (Intel Xeon).", "phonopy, phonon dispersion from given force constants (5 atoms): 3 s on 4 vCPUs (Intel Xeon).", "Together these used 49 vCPU-hours."]}}